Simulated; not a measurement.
{"formula": "Zr3Sn2Se8", "space_group": "C2/m", "property": "point defect", "of": {"defect": "V on Zr's site", "site": ["Zr", "4h", 0, 0.2623, 0.5]}, "method": {"name": "r²SCAN+rVV10 supercell at one k-point, searched from several starting structures in PBEsol, corrected for its size, and set against HSE06's band edges", "program": "VASP 6.6.1, with our DFT code for the band edges and the permittivity, and pydefect 0.10.1 for the correction", "known_error": "Twenty-nine levels of Ti to Cu, nearly all in tetrahedral semiconductors, were 0.2 eV from measured ones on average, but both in gaps of over 3.5 eV were 0.8 too high; formation energies were 0.5 eV off for Schottky and Frenkel pairs, nearly all in halides, and a like calculation of neutral oxygen vacancies was 0.8 eV off."}, "notes": ["Charges from +1 to −3 were calculated, in a supercell of 52 atoms whose images lie 10.2 Å apart. There, at one mean-value k-point, away from Γ, VASP relaxed 29 defect structures with PBEsol, and then, with r²SCAN+rVV10, the best at each charge that the defect held. A relaxation stops, often at its first step in the second functional, once it is predicted to gain under 4 meV more in the first or 8 meV in the second, and that gain is counted. One that runs out of steps may have up to 50 meV left. The size correction (after Kumagai and Oba) uses a static permittivity of 35 to 97 by axis. Of two sites it is on the one that is lowest at a charge of +1, by 0.03 eV in PBEsol. Its other charges were started only there, and on another site its levels may differ.", "Only the nearest neighbours are listed, so longer bonds may be left out."], "caution": "Some of these results are doubtful; see the notes after them.", "values": {"host_band_gap_eV": 0.9, "stable_charges": [0, -1, -2], "further_charges_may_be_stable": true, "transition_levels": [{"charges": "0/-1", "above_valence_band_eV": 0.08, "below_conduction_band_eV": 0.82}, {"charges": "-1/-2", "above_valence_band_eV": 0.5, "below_conduction_band_eV": 0.4}], "formation_energy_with_fermi_level_at_valence_band_top_eV": {"+1": 0.74, "0": 0.7, "-1": 0.79, "-2": 1.29}, "formation_energy_with_fermi_level_in_mid_gap_eV": 0.34, "growth_for_these_energies": {"favours_the_defect": "most", "chemical_potentials_from_elements_at_0_K_eV": {"V": -1.99, "Zr": -3.98}, "in_equilibrium_with": ["the phases into which the crystal would decompose, in its place", "solid ZrSe₂ from the Materials Project", "solid ZrSnSe₃ (structure by analogy)", "solid SnSe₂ from the Materials Project", "solid V₅Se₈ from the Materials Project"]}, "unpaired_electrons": {"0": 1, "-1": 2, "-2": 3}, "capture_of_a_carrier": {"charge_before": -2, "captures": "hole", "zero_phonon_line_eV": 0.5, "relaxation_energy_eV": 0.23, "mean_phonon_energy_meV": 18, "huang_rhys_factor": 12.6, "classical_barrier_to_nonradiative_capture_eV": 0.08, "emission_peak_if_radiative_eV": 0.27, "emission_width_at_300_K_eV": 0.26}}, "structure": {"cell": {"a": 14.494, "b": 7.68, "c": 6.749, "beta": 107.25}, "sites": [["Zr", "2a", 0, 0, 0], ["Zr", "4h", 0, 0.2623, 0.5], ["Sn", "4i", 0.2513, 0, 0.8341], ["Se", "4i", 0.1093, 0, 0.3982], ["Se", "4i", 0.3835, 0, 0.5614], ["Se", "8j", 0.1119, 0.2426, 0.9013]], "relaxed_in": "r²SCAN+rVV10", "starting_structure": "a calculated one from the Alexandria database"}, "ground_state": {"method": "r²SCAN+rVV10", "program": "our DFT code", "energy_above_hull_meV_per_atom": 82, "magnetic_order": "none"}, "notes_on_the_results": {"notes": ["Aligned by the mean electrostatic potential, HSE06's valence-band top lies 0.14 eV below r²SCAN+rVV10's, and its conduction-band bottom 0.17 eV above r²SCAN+rVV10's, whose gap is 0.59 eV with the supercell's settings. These values leave out spin–orbit coupling, which hardly changes the ground state's gap. Unless it is said below, a deep level stays put while those edges move, so its depth changes by that edge's shift.", "No positive state was found to be stable in the gap (though the crossing (+1/0) lies only 0.04 eV inside the valence band).", "At a charge of 0, with one unpaired electron and 75% of the atoms' spin on one V, it has 6 Se at 2.45 to 2.68 Å, where Zr had 6 Se at 2.60 to 2.77 Å. At a charge of −1, with two unpaired electrons and 87% of the atoms' spin on one V, it has 6 Se at 2.48 to 2.67 Å, where Zr had 6 Se at 2.60 to 2.77 Å. At a charge of −2, with three unpaired electrons and 87% of the atoms' spin on one V, it has 6 Se at 2.62 to 2.67 Å, where Zr had 6 Se at 2.60 to 2.77 Å.", "These energies put the crystal 82 meV per atom above its competing phases of other formulas, so it is taken as level with them, which narrows the chemical potentials' range or fixes them.", "At a charge of −2 the defect can capture a hole from the valence-band top, which frees 0.50 eV. The atoms then move, by 2.7 amu^½ Å in mass-weighted distance, and give 0.23 eV to phonons, so the emission peaks at 0.27 eV. Of that relaxation, 0.07 eV is the correction for the cell's size, mostly for the ions' polarisation beyond it. The motion and its forces are only those within the cell. By the forces that set off that motion, the phonons' mean energy is 18 meV, and so the Huang–Rhys factor is 13. That makes the band 0.15 eV wide at half its height in the cold, and 0.26 eV at 300 K. The two states' parabolas cross 0.08 eV up, which is the classical barrier to capture without light. Any error in HSE06's gap passes into these energies. Stiff modes rule the phonons' mean energy, so the Huang–Rhys factor is a lower bound. This isn't the light of a transition within V's own d or f shells, which wasn't calculated. In our tests in GaN, this method's emission peaks were 0.15 to 0.9 eV too low.", "Where V has a partly filled d or f shell, its levels are less sure, since r²SCAN misplaces such a shell. At a charge of −3 a state with two unpaired electrons lay lowest in PBEsol, but had some of its charge in a band. So the one that was kept, with no unpaired electrons, may be an excited state, and that charge more stable than it seems.", "These numbers aren't settled, and are only for information. With the Fermi level at the valence-band top, the formation energy came out at 3.54 eV at a charge of −3.", "With the Fermi level less than 0.26 eV below the conduction-band bottom its energy is below zero, so it would form until it had pushed the Fermi level back. No growth is in equilibrium with so unstable a crystal. Its own atoms' chemical potentials are on average 0.08 eV higher than those that are used, and one element's may be many times that, which would shift the formation energies, but not the levels.", "The remaining notes are on the crystal's structure and ground state.", "At its size, the gap in r²SCAN+rVV10 is typically 20 to 40% too narrow, by our tests, and can be under half the real one."]}, "run_times": {"this_property": ["Our DFT code, r²SCAN single point, 2 runs (13 atoms): 13 s (30 k-points) and 20 s (120 k-points) on 4 vCPUs (Intel Xeon).", "Our DFT code, r²SCAN single point with band energies, 2 runs (13 atoms, 72 k-points): 12 s (bands at 37 k-points) and 16 s (bands at 117 k-points) on 16 vCPUs (AMD EPYC).", "Our DFT code, r²SCAN single point with band energies, 2 runs (13 atoms): 17 s (60 k-points, bands at 4 k-points) and 19 s (72 k-points, bands at 17 k-points) on 4 vCPUs.", "Our DFT code, HSE06 single point with band energies (13 atoms, 48 k-points, bands at 3 k-points): 7.1 min on 16 vCPUs (Intel Xeon).", "Our DFT code, r²SCAN DFPT Γ-point phonons, permittivity and Born charges with their ground state (13 atoms, 72 k-points, 252-point k-mesh for the density and further k-points of its own for the field's response): 5.4 min on 16 vCPUs (Intel Xeon).", "pydefect, finite-size charge corrections, 32 runs: 2 to 5 s each on 4 vCPUs (AMD EPYC), summing to 80 s.", "Its runs, timed or not, include those on the perfect crystal, and any on an element, but not those behind its hull of competing phases."]}}